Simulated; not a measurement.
{"formula": "Zr2Pt2GaSb", "space_group": "I-42d", "property": "point defect", "of": {"defect": "Zr vacancy"}, "method": {"name": "HSE06 supercell at one k-point, with the atoms held where r²SCAN left them after a search in PBEsol, and corrected for its size", "program": "VASP 6.6.1, with our DFT code for the band gap and the permittivities, and pydefect 0.10.1 for the correction"}, "notes": ["Each charge's spin was chosen at a k-point that splits degenerate levels, and in PBEsol unless another came close there, so a higher one may be the true one.", "The remaining notes are on the crystal's structure and ground state.", "In an intermetallic compound, boride, carbide or silicide of a transition metal, the gap in r²SCAN can be too wide as well as too narrow.", "With spin–orbit coupling a gap in r²SCAN is usually too narrow, so it needn't be nearer the real one than the gap without."], "caution": "Some of these results are doubtful; see the notes after them.", "values": {"host_band_gap_eV": 1.4, "stable_charges": null, "transition_levels": [{"charges": "0/-1", "above_valence_band_eV": null, "below_conduction_band_eV": null}, {"charges": "-1/-2", "above_valence_band_eV": 0.62, "below_conduction_band_eV": 0.78}, {"charges": "-2/-3", "above_valence_band_eV": 0.74, "below_conduction_band_eV": 0.66}, {"charges": "-3/-4", "above_valence_band_eV": 0.87, "below_conduction_band_eV": 0.53}]}, "structure": {"cell": {"a": 6.292, "c": 12.567}, "sites": [["Zr", "8c", 0, 0, 0.2446], ["Pt", "8d", 0.2443, 0.25, 0.125], ["Ga", "4a", 0, 0, 0], ["Sb", "4b", 0, 0, 0.5]], "relaxed_in": "r²SCAN", "starting_structure": "a calculated one from the Open Quantum Materials Database"}, "ground_state": {"method": "r²SCAN", "program": "our DFT code", "energy_above_hull_meV_per_atom": 0, "magnetic_order": "none"}, "notes_on_the_results": {"notes": ["Charges from +4 to −4 were calculated, in a supercell of 60 atoms whose images lie 11.8 Å apart. There, at one mean-value k-point, away from Γ, VASP relaxed 24 defect structures with PBEsol, and then, with r²SCAN, the best at each charge that the defect held. A relaxation stops, often at its first step in the second functional, once it is predicted to gain under 4 meV more in the first or 8 meV in the second, and that gain is counted. One that runs out of steps may have up to 50 meV left. The size correction (after Kumagai and Oba) uses a static permittivity of 20.", "VASP then ran HSE06 on nine of the defect's structures and on the perfect cell, with the atoms held. Those are the states that were stable in r²SCAN or might become so, and the hybrid hasn't tested any other charge. The valence-band top is the perfect cell's highest level, moved by r²SCAN's step from its k-point to the true top, and the gap of 1.4 eV is HSE06's by our DFT code. These values leave out spin–orbit coupling, which narrows the ground state's gap by 0.13 eV.", "A carrier is widely spread in the hybrid. In so small a cell its exchange with itself and the size correction then make its level too deep, so that isn't settled. In our tests such acceptors came out 0.15 to 0.35 eV deeper than measured.", "A charge of +2 isn't counted, since its last carriers are probably the band's own, which only so small a cell holds near the defect.", "As the Fermi level rises through the gap, the defect's charge seems to go from +2 to 0, then −1, then −2, then −3, then −4. (+2/0) isn't settled, and came out 0.26 eV above the valence-band top and 1.15 eV below the conduction-band bottom. It takes more than one electron at once (negative U), and there the charge +1 lies 0.12 eV higher. (0/−1) isn't settled, and came out 0.45 eV above the valence-band top and 0.95 eV below the conduction-band bottom. (−1/−2) lies 0.62 eV above the valence-band top and 0.78 eV below the conduction-band bottom. (−2/−3) lies 0.74 eV above the valence-band top and 0.66 eV below the conduction-band bottom. (−3/−4) lies 0.87 eV above the valence-band top and 0.53 eV below the conduction-band bottom.", "Counting from the valence-band top, the study from r²SCAN's energies, in the same gap, has (0/−1) at 0.50 eV; (−1/−2) at 0.66 eV; (−2/−3) at 0.78 eV; (−3/−4) at 0.95 eV. Not all of that study's levels are settled.", "At a charge of 0, with two unpaired electrons and 40% of the atoms' spin on three Pt and one Zr, its 4 nearest Pt (at first 2.66 to 2.78 Å away) move by under 0.05 Å on average, its 3 nearest Ga (at first 3.07 to 3.15 Å away) move by under 0.05 Å on average, and its 3 nearest Sb (at first 3.15 to 3.21 Å away) move about 0.1 Å inwards. At a charge of −1, with three unpaired electrons and 41% of the atoms' spin on four Pt and two Zr, its 4 nearest Pt (at first 2.66 to 2.78 Å away) move about 0.05 Å outwards, its 3 nearest Ga (at first 3.07 to 3.15 Å away) move about 0.05 Å inwards, and its 3 nearest Sb (at first 3.15 to 3.21 Å away) move about 0.1 Å inwards. At a charge of −2, with two unpaired electrons, its 4 nearest Pt (at first 2.66 to 2.78 Å away) move about 0.1 Å outwards, its 3 nearest Ga (at first 3.07 to 3.15 Å away) move about 0.05 Å inwards, and its 3 nearest Sb (at first 3.15 to 3.21 Å away) move about 0.1 Å inwards. At a charge of +2, its 4 nearest Pt (at first 2.66 to 2.78 Å away) move about 0.05 Å inwards, its 3 nearest Ga (at first 3.07 to 3.15 Å away) move about 0.05 Å outwards, and its 3 nearest Sb (at first 3.15 to 3.21 Å away) move about 0.05 Å inwards. At a charge of −3, with one unpaired electron and 50% of the atoms' spin on three Pt and five Zr, its 4 nearest Pt (at first 2.66 to 2.78 Å away) move about 0.1 Å outwards, its 3 nearest Ga (at first 3.07 to 3.15 Å away) move about 0.1 Å inwards, and its 3 nearest Sb (at first 3.15 to 3.21 Å away) move about 0.15 Å inwards.", "At a charge of +2 and 0 a carrier has a wide orbital, which in so small a cell gains up to 0.11 eV too much by exchange with itself, so it may be bound that much less.", "This method has missed carriers that trap themselves on low-spin Co in its oxides, so it may miss one on Pt here, and a level near a band edge may in truth be deeper. That near the valence-band top, and at so high a charge, (+2/0) may not lie in the gap at all, given the error of the correction for the cell's size.", "In r²SCAN another spin lay about as low at a charge of −1 and −2. The hybrid wasn't run with that spin, so such a charge may be more stable than it seems here.", "The charges −2 and −3 are stable by 0.07 eV at most, which is within this method's error, so they may not all be stable."], "on_the_method": {"known_error": "This sort of defect wasn't checked systematically, but donors' levels deeper than 0.1 eV were 0.3 eV from measured ones on average, and anion vacancies' 0.5 eV."}}, "run_times": {"this_property": ["Our DFT code, r²SCAN single point (12 atoms, 36 k-points): 10 s on 4 vCPUs (AMD EPYC).", "Our DFT code, HSE06 single point with band energies (12 atoms, 75 k-points, bands at 2 k-points): 2.3 min on 16 vCPUs (AMD EPYC).", "Our DFT code, r²SCAN single point with band energies (12 atoms, 75 k-points, bands at 4 k-points): 13 s on 4 vCPUs (AMD EPYC).", "Our DFT code, r²SCAN DFPT Γ-point phonons, permittivity and Born charges with their ground state (12 atoms, 5×5×5 k-mesh, further k-points of its own for the field's response): 69 s on 16 vCPUs (AMD EPYC).", "pydefect, finite-size charge corrections, 39 runs: 1 to 4 s each on 4 vCPUs, summing to 81 s.", "Its runs, timed or not, include those on the perfect crystal, and the semilocal search for the defect's structures."]}}